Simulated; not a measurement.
{"formula": "NaCaBiCl6", "space_group": "P-31c", "property": "Bader charges", "method": {"name": "r²SCAN+rVV10, with Bader's analysis of the density", "program": "our DFT code", "known_error": "In our tests on over 100 crystals, our DFT code's and VASP's mean charges of an element differed by 0.01 e in the median, and by about 0.3 e at most, in perchlorates, where our DFT code's match a calculation with all the electrons."}, "notes": ["A Bader charge is not an oxidation state: in a salt it's usually smaller, and in an alloy it also counts how the atoms share the space.", "Our own script averages the atoms' charges, and gives any maximum of the density on a bond between two like atoms of a non-metal or metalloid to those atoms.", "The values leave out spin–orbit coupling.", "The remaining notes are on the crystal's structure and ground state.", "Without spin–orbit coupling, the gap in r²SCAN+rVV10 of a compound of Pb, Bi or Po can be far wider than the real one, as it is in PbTe and Bi₂Te₃.", "With spin–orbit coupling a gap in r²SCAN+rVV10 is usually too narrow, so it needn't be nearer the real one than the gap without."], "values": {"mean_charges_e": {"Na": 0.89, "Ca": 1.6, "Bi": 1.77, "Cl": -0.71}, "mean_basin_volumes_Å3": {"Na": 9.6, "Ca": 13.0, "Bi": 20.2, "Cl": 34.2}}, "structure": {"cell": {"a": 6.937, "c": 11.981}, "sites": [["Na", "2b", 0, 0, 0], ["Ca", "2c", "1/3", "2/3", 0.25], ["Bi", "2d", "2/3", "1/3", 0.25], ["Cl", "12i", 0.0006, 0.3448, 0.6251]], "relaxed_in": "r²SCAN+rVV10", "starting_structure": "a calculated one from the Alexandria database"}, "ground_state": {"method": "r²SCAN+rVV10", "program": "our DFT code", "energy_above_hull_meV_per_atom": 8, "magnetic_order": "none"}, "run_times": {"this_property": ["Our DFT code, r²SCAN+rVV10 single point with Bader charges (18 atoms, 81 k-points): 43 s on 4 vCPUs (Intel Xeon)."]}}